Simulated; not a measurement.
{"step": "H2O* + O* → 2 OH*", "face": "Mo₃Si(110)", "about": "Part of a network of reactions for the thermal atomic layer deposition of Mo3Si on itself. The slab was cut from the crystal at rev-vdW-DF2's lattice (a = 4.891 Å), and is 6.7 Å thick, with its lowest 44% of atoms held and Si outermost. In rev-vdW-DF2 it had the lowest surface energy of 15 endings of 5 low-index faces that aren't polar, each in its smallest cell, at chemical potentials midway between those of the film's equilibria with its two neighbouring solids. In rev-vdW-DF2's tests of this slab with Cl, CO and an adatom, a finer k-mesh than the energies' moved an energy of adsorption by up to 0.008 eV (0.5%), a wider cell (where the site was the same) by 0.005 eV (0.3%), and more held layers by 0.05 eV (3.1%), where the percentages are of those energies' mean size.", "method": "Plane-wave PAW DFT in our DFT code. rev-vdW-DF2 made the structures and vibrations, from starts that learned potentials proposed, and r²SCAN+rVV10, optB88-vdW and RPBE are single points on those structures. optB88-vdW is close kin to rev-vdW-DF2, so their agreement shows little, and RPBE has no dispersion, so it binds large fragments too weakly. A star marks what is adsorbed. Each fragment is alone in its cell on a clean face, where a film that grows is crowded and rough. Energies are electronic, with no zero-point energy unless they say so. The slab is Mo48Si24, with its lowest 32 atoms held, in a cell of 1.35 nm² by 22.5 Å, with a dipole correction. Its k-mesh is 2×2 shifted for structures and 3×3 shifted for energies, which are extrapolated from a Gaussian smearing of 0.2 eV. Each energy had a search for lower electronic states. rev-vdW-DF2's also tested for a magnet, and the other methods have spin only where it found one. Wavenumbers are with the slab held still, so by the reduced mass the stretch of a bond to one of its atoms is too low, by up to about half where that atom is much the lighter. Reactants and products are each at their lowest found, and apart, from runs that aren't among those timed here. Atoms count as bonded within 1.22 times the sum of their covalent radii plus 0.1 Å, and hollows of different stacking aren't told apart.", "search": "The learned potential PET-MAD began 18 scans and 40 guesses with the bonds half made, and refined the lowest, which it also tried at 24 other places. Another learned potential climbed from 32 copies of the lowest tops. DFT tried 2 of the lowest paths, and a lower one may exist. Moves between sites and conformers are taken to be faster than the step. One calculator jumped between all these structures, which is the likely cause of any warning on its trajectory's energy.", "known_errors": ["Against 15 barriers of small molecules on Ru, Rh, Ir and NiAl, derived from measurements (three are those of functionals that match molecular beams, one of them RPBE), the mean absolute error was 0.41 eV (46% of the mean size) in rev-vdW-DF2, 0.50 (55%) in r²SCAN+rVV10, 0.35 (39%) in optB88-vdW and 0.16 (18%) in RPBE. On average rev-vdW-DF2 put the 7 from the gas 0.56 eV (77%) too low, the 5 splittings on the surface 0.29 eV (31%) too low and the 3 recombinations 0.28 eV (22%) too high. In rev-vdW-DF2, 29 differences between them of over 0.2 eV (0.87 on average) were 58% off, and 86% had the right sign. So rev-vdW-DF2 missed our pass mark (0.2 eV and 25%, with differences under 50% off and 85% right in sign). RPBE met it. Trends between faces are barely tested. No measured case had a halogen, a precursor or a large ligand, or was on Mo or a silicide.", "A random 162 steps were searched again on PET-MAD alone, about three times as hard and from another seed. In rev-vdW-DF2 its top was over 0.1 eV lower (about 14% of a typical barrier) in 24, and that much higher in 11. Only 10 of the lower ones were converged saddles that lead to the products, and those were at most 0.5 eV lower.", "As a test of the program alone, VASP made r²SCAN+rVV10 single points on the same structures for 1099 steps of smaller fragments without spin. Its barriers differed from our DFT code's by a mean 0.004 eV (0.6% of their mean size), and by at most 0.03."], "outcome": "The top is a saddle that was converged on DFT's forces, with a negative curvature along its mode. DFT relaxations from its two sides gave the structures before and after it. Those could stop at 0.05 eV/Å, so either may be a shelf and no true minimum.", "top_above_the_reactants_eV": {"rev-vdW-DF2": -0.2, "r²SCAN+rVV10": -0.23, "optB88-vdW": -0.18, "RPBE": -0.12, "range": "0.11 eV, 60% of their mean size (0.05 eV without RPBE)"}, "reaction_energy_eV": {"rev-vdW-DF2": -0.32, "r²SCAN+rVV10": -0.36, "optB88-vdW": -0.35, "RPBE": -0.6, "range": "0.28 eV, 69% of their mean size (0.04 eV without RPBE)", "signs": "agree"}, "rates": {"about": "By transition-state theory, at kT/h over the highest in free energy of the top and the two sides, with no tunnelling, diffusion or count of equivalent paths. Where two fragments meet, a constant is per site, and is to be multiplied by both coverages. The adsorbate's atoms vibrate harmonically on a rigid slab, with imaginary modes and those under 50 cm⁻¹ raised to that, which understates the entropy of what is loosely bound.", "°C": [200, 300, 400], "forward": "In every method its free energy only falls, so it's at the theory's ceiling of kT/h, about 1e13 per s.", "backward": {"rev-vdW-DF2_zero_point_change_to_the_top_eV": -0.05, "rev-vdW-DF2_prefactor_over_the_top_at_300_°C_per_s": "1.3e+11", "log10_rate_constant_per_s": {"rev-vdW-DF2": [8.3, 9.1, 9.6], "r²SCAN+rVV10": [8.0, 8.8, 9.3], "optB88-vdW": [8.1, 8.8, 9.4], "RPBE": [5.4, 6.6, 7.5], "range": [2.9, 2.5, 2.1], "range_without_RPBE": [0.3, 0.3, 0.3]}}}, "in_rev-vdW-DF2": {"apart": {"H2O*": "O to 1 Mo", "O*": "O to 2 Mo and 1 Si", "OH*": "O to 1 Si"}, "along_the_path": {"before": {"eV_against_the_top_on_the_structures_mesh": -0.05, "parting_O1–H3_Å": 1.03, "forming_H3–O4_Å": 1.57, "bonded": "O to 1 Mo; O to 1 Mo and 1 Si"}, "top": {"eV_against_the_top_on_the_structures_mesh": 0.0, "parting_O1–H3_Å": 1.22, "forming_H3–O4_Å": 1.22, "bonded": "O to 1 Mo; O to 1 Mo and 1 Si"}, "after": {"eV_against_the_top_on_the_structures_mesh": -0.06, "parting_O1–H3_Å": 1.59, "forming_H3–O4_Å": 1.03, "bonded": "O to 1 Mo; O to 1 Mo and 1 Si"}}, "at_the_top": {"bonds_to_the_slab_Å": {"O1–Mo(s)": [2.13], "O4–Si(s)": [1.71], "O4–Mo(s)": [2.2]}, "own_bonds_Å": {"O1–H2": 0.97, "O1–H3": 1.22, "H3–O4": 1.22}, "bader_charge_e": -1.38, "bader_charges_e": {"O1": -1.14, "H2": 0.55, "H3": 0.61, "O4": -1.39}, "work_function_eV": {"clean": 4.7, "with_it": 4.7}, "d_band_centre_of_the_bonded_atoms_when_clean_eV": -0.28, "largest_move_of_a_slab_atom_Å": 0.23, "wavenumbers_cm-1": "746i 173 195 279 444 558 593 662 783 1375 1490 3631", "structure_Å": "O1 0.00 0.00 1.61; H2 -0.76 0.42 2.04; H3 -0.21 -1.20 1.57; O4 -0.50 -2.32 1.17; Mo(s) 0.03 0.38 -0.49; Mo(s) 0.78 -2.78 -0.55; Si(s) -1.71 -2.01 0.01"}}, "notes": ["In rev-vdW-DF2, r²SCAN+rVV10, optB88-vdW, RPBE the top lies below the reactants or the products, so the barrier is only the rise to the higher of those."], "notes_on_the_results": {"doubts": ["The minimum just before the top, with the reactants side by side, lies 0.25 eV below them apart, so the barrier from there is that much higher."]}, "run_times": ["a search for a fragment's poses with the learned potential PET-MAD (75 atoms): 124 s on 16 vCPUs (AMD EPYC).", "a search for a step's saddles with the learned potential PET-MAD (76 atoms): 1,114 s on 16 vCPUs (AMD EPYC).", "rev-vdW-DF2 search for a saddle and its ends in our DFT code, with the learned potential PET-MAD choosing the steps (76 atoms): 501 s on 16 vCPUs (AMD EPYC).", "rev-vdW-DF2 relaxation of a slab in our DFT code (72 atoms): 31 s on 16 vCPUs (AMD EPYC).", "rev-vdW-DF2 single point on a slab in our DFT code, with a search for lower electronic states, 3 runs (72 to 76 atoms): 19 to 347 s each on 16 vCPUs (AMD EPYC).", "r²SCAN+rVV10 single point on a slab in our DFT code, with a search for lower electronic states, 2 runs (72 to 76 atoms): 95 to 215 s each on 16 vCPUs (AMD EPYC).", "optB88-vdW single point on a slab in our DFT code, with a search for lower electronic states, 2 runs (72 to 76 atoms): 30 to 81 s each on 16 vCPUs (AMD EPYC).", "RPBE single point on a slab in our DFT code, with a search for lower electronic states, 2 runs (72 to 76 atoms): 39 to 51 s each on 16 vCPUs (AMD EPYC).", "searches for saddles and their ends with a learned potential, and not DFT (76 atoms): 19 s on one shared H100.", "rev-vdW-DF2 force constants of an adsorbate by finite differences in our DFT code (76 atoms): 435 s on 16 vCPUs (AMD EPYC)."]}